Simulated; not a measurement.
{"formula": "Ba2Pt(OH)8", "space_group": "Pbca", "property": "relaxed structure and formation energy", "method": {"name": "r²SCAN", "program": "dft", "known_error": "On oxides and halides in our tests, it missed measured formation enthalpies by 0.07 eV per atom and volumes by 1% on average. Its competing phases and elements may have used any of our builds. Put on one zero, their energies agreed within 0.13 meV per atom in nine of ten, but about one magnetic run in fifty ended in another state."}, "notes": ["A learned potential took the relaxation's first steps, and DFT finished it. No distortion of lower symmetry was looked for, except any that an order of spins or orbitals brings, so the crystal may be unstable against one.", "The values with spin–orbit coupling rest on a further run, with no atom moved. All the others leave it out.", "The hull is built from a list of measured and predicted phases of these elements, in the same method. Most of those were relaxed by a learned potential and then loosely by DFT, which in a few left the potential's cell as it was.", "In our tests the cohesive energies of 22 transition metals missed by 0.4 eV per atom on average, and a compound carries its elements' errors in proportion.", "The formation energy leaves out zero-point energy, which matters with so much hydrogen.", "A label such as O1 counts that element's sites, in the structure's order.", "The formation energy is relative to bcc Ba, fcc Pt, O₂ molecules and H₂ molecules.", "Our list of phases has no other structure of this formula, so none was compared.", "In our tests on compounds of Rh, Ir, Pd, Pt or Au with oxygen or a halogen, the gap in r²SCAN was typically 30 to 50% narrower than HSE06's, which may itself be too wide."], "structure": {"cell": {"a": 8.633, "b": 8.711, "c": 10.338}, "sites": [["Ba", "8c", 0.2143, 0.2211, 0.2744], ["Pt", "4a", 0, 0, 0], ["O", "8c", 0.0013, 0.7177, 0.4314], ["O", "8c", 0.067, 0.5735, 0.1306], ["O", "8c", 0.0725, 0.5741, 0.674], ["O", "8c", 0.2181, 0.0246, 0.9343], ["H", "8c", 0.0097, 0.5176, 0.7382], ["H", "8c", 0.029, 0.7172, 0.0058], ["H", "8c", 0.0308, 0.0198, 0.5905], ["H", "8c", 0.2162, 0.5421, 0.0105]], "relaxed_in": "r²SCAN", "before_relaxation": {"source": "a calculated one from the Materials Project", "space_group": "Pbca", "cell": {"a": 8.707, "b": 8.924, "c": 10.469}, "sites": [["Ba", "8c", 0.2197, 0.2173, 0.2741], ["Pt", "4a", 0, 0, 0], ["O", "8c", 0.0011, 0.7148, 0.4301], ["O", "8c", 0.0589, 0.5803, 0.1284], ["O", "8c", 0.0764, 0.5719, 0.6736], ["O", "8c", 0.218, 0.0281, 0.9322], ["H", "8c", 0.0139, 0.516, 0.7379], ["H", "8c", 0.0238, 0.7191, 0.0052], ["H", "8c", 0.0266, 0.0144, 0.5904], ["H", "8c", 0.2146, 0.544, 0.0075]]}}, "values": {"formation_energy_eV_per_atom": -1.508, "energy_above_hull_meV_per_atom": 0, "cohesive_energy_eV_per_atom": 4.2, "band_gap_eV": 2.96, "gap_is_direct": true, "least_direct_gap_eV": 2.96, "density_g_per_cm3": 5.18, "volume_Å3_per_atom": 10.23, "magnetic_order": "none", "formation_energy_with_spin_orbit_eV_per_atom": -1.513, "band_gap_with_spin_orbit_eV": 2.93, "least_direct_gap_with_spin_orbit_eV": 2.93, "dimensions_of_bonding": 3, "is_polar": false, "nearest_neighbours_Å": {"O–H": 0.96, "Pt–O": 2.01, "Ba–O": 2.72}, "neighbours": {"Ba": "9 O at 2.72 to 3.10 Å [2 more O at 3.61 to 3.64 Å]", "Pt": "6 O (4 at 2.01 and 2 at 2.02 Å) [PtO₆ octahedron]", "O1 and O4": "1 H at 0.98 Å, 1 Pt at 2.01 to 2.02 Å and 2 Ba at 2.76 to 2.94 Å", "O2": "1 H at 0.96 Å and 2 Ba at 2.72 and 2.92 Å (Ba–O–Ba 101°)", "O3": "1 H at 0.99 Å, 1 Pt at 2.01 Å and 3 Ba (1 at 2.76, 1 at 3.03 and 1 at 3.10 Å)", "H1": "1 O at 0.99 Å, facing 1 O at 1.70 Å (O–H···O 168°)", "H2 and H4": "1 O at 0.98 Å, facing 1 O at 1.81 to 1.83 Å (O–H···O 170 to 172°)", "H3": "1 O at 0.96 Å, facing 1 O at 2.31 Å (O–H···O 156°)"}, "shortest_distances_of_other_pairs_Å": {"Ba–Pt": 3.84}, "lowest_mixture_of_other_formulas": [{"formula": "BaPt(OH)6", "space_group": "P2_1/c", "share_of_atoms": 0.737, "formation_energy_eV_per_atom": -1.326, "structure_is_by_analogy": true}, {"formula": "Ba(OH)2", "space_group": "P2_1/c", "share_of_atoms": 0.263, "formation_energy_eV_per_atom": -1.939, "structure_is_from": "the Materials Project"}], "energy_above_that_mixture_meV_per_atom": -21}, "notes_on_the_results": {"notes": ["Through its 9 O, Ba shares faces with 2 Ba, edges with 2 Ba and 3 Pt, and corners with 2 Ba and 1 Pt. Through its 6 O, Pt shares edges with 6 Ba, and corners with 2 Ba.", "The relaxed crystal is itself among the listed phases, one from the Materials Project, and the Materials Project or the COD lists a sample in its space group.", "No moments survive from a start with parallel spins.", "The band gap is direct, at Γ."]}, "run_times": {"relaxation_and_ground_state": ["The learned potential PET-MAD, first guess at the structure, which DFT may not use (76 atoms): 31 s on 4 vCPUs (AMD EPYC).", "r²SCAN single point, 2 runs (76 atoms): 21 s (54 k-points) and 37 s (3×3×3 k-mesh, spin-polarised) on 16 vCPUs (Intel Xeon).", "r²SCAN single point (76 atoms, 8 k-points): 63 s on 4 vCPUs (Intel Xeon).", "r²SCAN relaxation (76 atoms, 3×3×3 k-mesh, 6 steps): 21 s on 16 vCPUs (Intel Xeon).", "r²SCAN single point with band energies, 2 runs (76 atoms, 3×3×3 k-mesh): 15 s (bands at 4 k-points) and 45 s (bands at 47 k-points) on 16 vCPUs (Intel Xeon).", "r²SCAN+SOC single point with band energies (76 atoms, 8 k-points, bands at 12 k-points): 90 s on 16 vCPUs (Intel Xeon).", "Together these used 67 vCPU-minutes."]}}